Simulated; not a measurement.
{"formula": "BiZnF5", "space_group": "C2/c", "property": "Bader charges", "method": {"name": "r²SCAN, with Bader's analysis of the density", "program": "our DFT code", "known_error": "In our tests on over 100 crystals, our DFT code's and VASP's mean charges of an element differed by 0.01 e in the median, and by about 0.3 e at most, in perchlorates, where our DFT code's match a calculation with all the electrons."}, "notes": ["A Bader charge is not an oxidation state: in a salt it's usually smaller, and in an alloy it also counts how the atoms share the space.", "Our own script averages the atoms' charges, and gives any maximum of the density on a bond between two like atoms of a non-metal or metalloid to those atoms.", "The values leave out spin–orbit coupling.", "The remaining notes are on the crystal's structure and ground state.", "Without spin–orbit coupling, the gap in r²SCAN of a compound of Pb, Bi or Po can be far wider than the real one, as it is in PbTe and Bi₂Te₃.", "With spin–orbit coupling a gap in r²SCAN is usually too narrow, so it needn't be nearer the real one than the gap without."], "caution": "The crystal's structure or ground state is in some doubt; see the notes after the results.", "values": {"mean_charges_e": {"Bi": 2.29, "Zn": 1.53, "F": -0.76}, "mean_basin_volumes_Å3": {"Bi": 18.0, "Zn": 9.9, "F": 16.8}}, "structure": {"cell": {"a": 9.201, "b": 6.627, "c": 8.489, "beta": 118.13}, "sites": [["Bi", "4a", 0, 0, 0], ["Zn", "4e", 0, 0.5147, 0.25], ["F", "4e", 0, 0.8557, 0.25], ["F", "8f", 0.0385, 0.3179, 0.4396], ["F", "8f", 0.2302, 0.4361, 0.8365]], "relaxed_in": "r²SCAN", "starting_structure": "a calculated one from the Alexandria database"}, "ground_state": {"method": "r²SCAN", "program": "our DFT code", "energy_above_hull_meV_per_atom": 137, "magnetic_order": "none"}, "notes_on_the_results": {"notes": ["The remaining notes are on the crystal's structure and ground state.", "The crystal's relaxation moved far from the starting structure.", "Another structure of this formula, one from the Materials Project in space group C2/c too but with its atoms arranged differently, lies 76 meV per atom below the crystal."]}, "run_times": {"this_property": ["Our DFT code, r²SCAN single point with Bader charges (14 atoms, 189 k-points): 13 s on 16 vCPUs (Intel Xeon)."]}}